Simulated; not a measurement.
{"formula": "CaAlSiN3", "space_group": "P2_1", "property": "electronic permittivity and Born charges", "method": {"name": "HSE06 perturbation theory, with the ions held, on the structure from r²SCAN", "program": "dft", "known_error": "In our tests of HSE06 on 19 crystals without moments, the electronic permittivity was typically 2% from the measured one, and at worst 35% too low."}, "notes": ["The indices and the reflectance, at normal incidence, hold well below the gap and above the vibrations, and the polarisability is by Clausius and Mossotti's relation. A single permittivity is a mean over directions, and the single index and the reflectance follow from the mean electronic permittivity. The principal indices are listed lowest first, and the birefringence is their spread.", "Tensors have x along a and y in the plane of a and b, and a Born tensor is that of the atom at its site's listed position, with a row for each direction of the field. An element's sites are numbered in the structure's order.", "The structure's stability wasn't tested in HSE06.", "The remaining notes are on the crystal's structure and ground state.", "The gap in r²SCAN is typically 20 to 30% too narrow, by our tests."], "values": {"electronic_permittivity": 4.25, "refractive_index": 2.06, "principal_refractive_indices": [2.042, 2.06, 2.08], "birefringence": 0.037, "reflectance_below_the_gap": 0.12, "electronic_polarisability_Å3_per_formula_unit": 8.7, "electronic_permittivity_tensor": [[4.17, 0, 0], [0, 4.24, 0], [0, 0, 4.32]], "born_charges_e": [{"site": "Ca", "mean": 2.37, "tensor": [[2.33, 0.08, -0.01], [0.08, 2.32, 0.01], [-0.02, 0, 2.44]]}, {"site": "Al", "mean": 2.61, "tensor": [[2.55, -0.09, 0.13], [0.04, 2.6, -0.08], [-0.02, -0.08, 2.69]]}, {"site": "Si", "mean": 3.09, "tensor": [[2.94, -0.03, -0.04], [0.08, 3.1, -0.1], [0.06, -0.03, 3.22]]}, {"site": "N1", "mean": -2.66, "tensor": [[-2.94, 0.25, -0.36], [0.24, -2.63, -0.06], [-0.27, -0.12, -2.43]]}, {"site": "N2", "mean": -2.73, "tensor": [[-2.35, 0.02, -0.13], [0.07, -2.39, 0.01], [-0.14, 0.02, -3.45]]}, {"site": "N3", "mean": -2.68, "tensor": [[-2.54, 0.08, 0.41], [0.03, -3.01, -0.34], [0.39, -0.41, -2.48]]}]}, "structure": {"cell": {"a": 5.648, "b": 5.043, "c": 5.662, "beta": 119.6}, "sites": [["Ca", "2a", 0.1905, 0, 0.0059], ["Al", "2a", 0.1683, 0.4686, 0.6528], ["Si", "2a", 0.4833, 0.9722, 0.6499], ["N", "2a", 0.1739, 0.1059, 0.5836], ["N", "2a", 0.2604, 0.5061, 0.0166], ["N", "2a", 0.4213, 0.6305, 0.5672]], "relaxed_in": "r²SCAN", "starting_structure": "a guess, made by putting other elements into another crystal's structure, and relaxing or resizing it with learned potentials"}, "ground_state": {"method": "r²SCAN", "program": "dft", "energy_above_hull_meV_per_atom": 0, "magnetic_order": "none"}, "run_times": {"this_property": ["HSE06 single point (12 atoms, 16 k-points): 10 s on 16 vCPUs (AMD EPYC).", "HSE06 DFPT permittivity and Born charges with their ground state (12 atoms, 16 k-points, further k-points of its own for the field's response): 21 s on 16 vCPUs (AMD EPYC).", "Together these used 8.3 vCPU-minutes."]}}